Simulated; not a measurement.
{"formula": "Zr3Ni2RhAl3", "space_group": "P-62m", "property": "plasma frequency and Fermi velocity", "method": {"name": "r²SCAN", "program": "The DFT code and BoltzTraP2 26.3.1", "known_error": "In our tests on 28 metals, its plasma frequencies missed the measured ones by 13% in the median and were mostly too high, most of all in the magnets Fe and FeSn, at 1.7 and 2.6 times the measured."}, "notes": ["BoltzTraP2 interpolated the bands from 140 irreducible k-points. The sums over the Fermi surface are at 300 K, without spin–orbit coupling. The plasma frequency is Drude's, unscreened. All electrons are taken to have one mean free path λ, which isn't calculated. Correlations that make electrons heavier are left out."], "values": {"plasma_frequency_eV": 3.35, "rms_fermi_velocity_1e5_m_per_s": 3.52, "resistivity_times_mean_free_path_1e-16_ohm_m2": 15.9, "lowest_plasma_frequency_eV": 2.1, "highest_plasma_frequency_eV": 4.98, "resistivity_times_mean_free_path_along_best_axis_1e-16_ohm_m2": 7.29, "resistivity_times_mean_free_path_along_worst_axis_1e-16_ohm_m2": 38.9}, "structure": {"cell": {"a": 6.872, "c": 3.602}, "sites": [["Zr", "3f", 0.4144, 0, 0], ["Ni", "2d", "1/3", "2/3", 0.5], ["Rh", "1a", 0, 0, 0], ["Al", "3g", 0.7445, 0, 0.5]], "relaxed_in": "r²SCAN", "starting_structure": "a calculated one from the Open Quantum Materials Database"}, "ground_state": {"method": "r²SCAN", "program": "dft", "energy_above_hull_meV_per_atom": 24, "magnetic_order": "none"}, "notes_on_the_results": {"notes": ["The plasma frequency is 2.10 eV in the ab plane and 4.98 along c, with a root mean square of 3.35. On their own k-mesh, these sums have 0.57 states per eV and atom at the Fermi level.", "The resistivity times λ is 38.9 × 10⁻¹⁶ Ω m² in the ab plane and 7.29 along c, with a harmonic mean of 15.9."]}, "run_times": {"this_property": ["r²SCAN single point with band energies, 2 runs (9 atoms, 396 k-points): 19 s (bands at 56 k-points) and 23 s (bands at 140 k-points) on 4 vCPUs (AMD EPYC).", "r²SCAN single point with band energies (9 atoms, 396 k-points, bands at 320 k-points): 13 s on 16 vCPUs (AMD EPYC).", "BoltzTraP2, band interpolation and Boltzmann transport, 2 runs (9 atoms): 3 s (5 bands, 56 irreducible k-points) and 4 s (6 bands, 140 irreducible k-points) on 4 vCPUs (AMD EPYC).", "Together these used 6.7 vCPU-minutes."]}}